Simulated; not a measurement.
{"material": "AlN with Mg on 8.33% of the cation sites and Hf on 8.33% of the cation sites, as a (0001) film at +1% biaxial strain", "series": ["AlN with 4 Mg on cation sites and 4 X on cation sites, in a cell of 48 formula units, as a film at +1% strain: the element X changes", "AlN with 4 Mg on cation sites and 4 Hf on cation sites, in a cell of 48 formula units, as a film: the strain changes", "AlN with 4 X on cation sites and 4 Hf on cation sites, in a cell of 48 formula units, as a film at +1% strain: the element X changes", "AlN with n Mg on cation sites and n Hf on cation sites, in a cell of 48 formula units, as a film at +1% strain: the number n changes"], "method": "Plane-wave PAW DFT in our DFT code, with static nuclei, in a neutral periodic cell of 48 formula units, Al40Mg4Hf4N48. Structures were searched with the learned potential PET-MAD, which also proposed the steps, and relaxed on r²SCAN+rVV10's forces at the k-point (¼, ¼, ¼). Values in r²SCAN, PBEsol and LDA are each relaxed again in that functional, on its own lattice, and HSE06's are single points on the r²SCAN+rVV10 structures. Energies, gaps and charges are taken on four k-points that include Γ, after a search for lower electronic states, which also tries spin in the main method, and in the others if the gap is narrow. A gap is between the last filled and the first empty level there, a defect's included. The smooth cutoff is centred at 570 eV, or 510 eV in HSE06. The film is a bulk cell with no surfaces, whose plane is held at this strain from the same composition's stress-free wurtzite phase (positive is tensile). Its height is free. The cations are in one fixed quasi-random arrangement. Coordinations are Hoppe's effective ones, with their weighted bond lengths. The dopants' and vacancies' sites aren't searched again in the reversed state, so it can differ in energy. Uniform reversal is a climbing elastic band on which the columns of atoms along c are held in step. The atoms are otherwise free. A barrier is its top over the starting state. That top wasn't tested for a second unstable direction, so a lower way may lie beside it. The polarisation is half the charge that a reversal moves along c, by Berry phases. Those phases, and the images' and the reversed state's energies, are at (¼, ¼, ¼). The steepest slope is the field along c at which the band's own path would run downhill throughout. Nothing is relaxed in a field, so it only estimates the intrinsic coercive field. Real films switch by nuclei and moving walls, at lower fields. The free path holds no atoms, and its barrier depends on the cell's size. It was searched with PET-MAD, on which its way between the saddles rests. The other methods have only the saddle that is highest in the main one.", "known_errors": ["The checks against measurements give mean differences, for r²SCAN+rVV10 unless another method is named. Our marks were set beforehand. A value's is in brackets, and changes between compositions or stresses have to be within 50% of their size, with 80% going the right way.", "The polarisation, against the remanent one of AlScN, AlBN, AlYN, AlGdN, GaScN and ZnMgO films: 7% off on 15 values (mark 10%); the changes are 37% off; 6 of 6 go the right way. This met our marks.", "The steepest slope of a uniform reversal's energy against its polarisation, in stress-free cells, against alloy films' coercive fields: 4.0 times as large on 9 values (mark 50%). This missed our marks. In clamped AlScN it's 6 times. Films switch by nuclei and moving walls.", "That slope's relative changes, against those of coercive fields: the changes are 39% off; 12 of 14 go the right way. This met our marks.", "Barriers have no measured values. Other dopants weren't checked, nor the effects of vacancies.", "VASP's r²SCAN+rVV10 differs by 1% on 6 barriers (of 228 meV per formula unit on average).", "In undoped crystals, on 24 barriers (of 409 meV per formula unit on average), the differences from the RPA are 3% for r²SCAN+rVV10, 4% for r²SCAN, 8% for PBEsol, 4% for LDA and 2% for HSE06.", "The free path is searched twice, the second time harder, and the lower sound one is kept. ", "Our DFT code warns that the Berry phases' mesh is coarse, but 2×2×4 k-points changed 7 polarisations by 0.2% at most.", "Another quasi-random arrangement of the dopants changed 12 uniform barriers by 4% on average, and 19 meV per formula unit at most."], "starting_state": {"r²SCAN+rVV10": {"a_A": 3.203, "c_A": 4.959, "c_over_a": 1.548, "mean_u": 0.39, "least_and_most_buckling_of_a_column_A": [0.31, 0.61], "volume_per_cation_site_A3": 22.03, "by_element": {"Al": {"coordination": 4.0, "bond_A": 1.904, "bader_charge_e": 2.5}, "Mg": {"coordination": 4.0, "bond_A": 2.065, "bader_charge_e": 1.7}, "Hf": {"coordination": 4.0, "bond_A": 2.047, "bader_charge_e": 2.34}, "N": {"coordination": 3.9, "bond_A": 1.922, "bader_charge_e": -2.42}}, "mean_stress_in_the_plane_GPa": 3.9}, "gap_eV": {"r²SCAN+rVV10": 3.13, "HSE06": 3.91}}, "uniform_reversal": {"by the layered hexagonal structure": {"motion": "Each buckled layer flattens, and buckles the other way.", "barrier_meV_per_formula_unit": {"r²SCAN+rVV10": 255.2, "r²SCAN": 262.3, "PBEsol": 223.1, "LDA": 223.7, "HSE06": 255.4}, "polarisation_uC_per_cm2": {"r²SCAN+rVV10": 118.8, "r²SCAN": 118.9, "PBEsol": 117.2, "LDA": 118.8}, "steepest_slope_as_a_field_there_and_back_MV_per_cm": {"r²SCAN+rVV10": [25.3, 24.7], "r²SCAN": [25.6, 25.0], "PBEsol": [22.3, 21.8], "LDA": [22.8, 22.3]}, "reversed_state's_energy_meV_per_formula_unit": {"r²SCAN+rVV10": 3.0, "r²SCAN": 3.2, "PBEsol": 3.2, "LDA": 2.8}, "r²SCAN+rVV10": {"anions'_mean_travel_against_the_cations_A": 1.085, "effective_charge_of_an_anion_over_that_travel_e": -3.01, "images": {"charge_switched_uC_per_cm2": [0.0, 7.9, 18.6, 32.6, 53.6, 82.3, 118.8, 149.0, 178.1, 201.5, 217.6, 229.1, 237.5], "energy_meV_per_formula_unit": [0.0, 13.2, 47.3, 95.7, 160.1, 224.3, 255.2, 233.6, 174.7, 106.3, 52.0, 16.2, 3.0], "largest_force_left_eV_per_A": 0.03}}, "top": {"r²SCAN+rVV10": {"a_A": 3.203, "c_A": 4.417, "c_over_a": 1.379, "mean_u": 0.4996, "least_and_most_buckling_of_a_column_A": [-0.01, 0.02], "volume_per_cation_site_A3": 19.62, "by_element": {"Al": {"coordination": 3.7, "bond_A": 1.861, "bader_charge_e": 2.52}, "Mg": {"coordination": 4.3, "bond_A": 2.009, "bader_charge_e": 1.7}, "Hf": {"coordination": 4.4, "bond_A": 2.025, "bader_charge_e": 2.33}, "N": {"coordination": 3.7, "bond_A": 1.88, "bader_charge_e": -2.44}}, "mean_stress_in_the_plane_GPa": -22.7}, "gap_eV": {"r²SCAN+rVV10": 2.34, "HSE06": 3.08}}}}, "lowest_free_path_found": {"search": "PET-MAD relaxed 10 paths, towards 1 reversed state. The one that was kept, by its r²SCAN+rVV10 top, began as the route by the layered hexagonal structure, taken by single columns. It has 19 high summits in PET-MAD, of which r²SCAN+rVV10 refined 1.", "barrier_meV_per_formula_unit": {"r²SCAN+rVV10": 76.5, "r²SCAN": 74.5, "PBEsol": 74.2, "LDA": 76.1, "HSE06": 74.1}, "r²SCAN+rVV10": {"barrier_eV_per_cell": 3.67, "barrier_over_the_lowest_uniform_one": 0.3, "columns_at_the_top": {"under a fifth of the way": 10, "on their way": 1, "over four fifths of the way": 13}}, "top": {"r²SCAN+rVV10": {"a_A": 3.203, "c_A": 4.971, "c_over_a": 1.552, "mean_u": 0.5163, "least_and_most_buckling_of_a_column_A": [-0.61, 0.63], "volume_per_cation_site_A3": 22.08, "by_element": {"Al": {"coordination": 3.9, "bond_A": 1.895, "bader_charge_e": 2.5}, "Mg": {"coordination": 3.9, "bond_A": 2.055, "bader_charge_e": 1.7}, "Hf": {"coordination": 4.1, "bond_A": 2.056, "bader_charge_e": 2.35}, "N": {"coordination": 3.9, "bond_A": 1.914, "bader_charge_e": -2.42}}, "mean_stress_in_the_plane_GPa": 1.4}, "gap_eV": {"r²SCAN+rVV10": 2.91, "HSE06": 3.73}}}, "changes": {"from": "AlN with Mg on 8.33% of the cation sites and Hf on 8.33% of the cation sites, as a (0001) film at 0% biaxial strain", "the barrier to uniform reversal by the layered hexagonal structure, in meV per formula unit": {"r²SCAN+rVV10": -68.2, "r²SCAN": -67.0, "PBEsol": -66.2, "LDA": -69.0, "HSE06": -67.0, "methods_agree_on_the_sign": "yes"}, "the barrier on the lowest free path found, in meV per formula unit": {"r²SCAN+rVV10": -4.8, "r²SCAN": -3.7, "PBEsol": -4.6, "LDA": -5.8, "HSE06": -3.9, "methods_agree_on_the_sign": "yes"}, "the polarisation that reverses by the layered hexagonal structure, in μC/cm²": {"r²SCAN+rVV10": -5.5, "r²SCAN": -5.4, "PBEsol": -5.9, "LDA": -6.0, "methods_agree_on_the_sign": "yes"}}, "r²SCAN+rVV10_structure_at_the_top_by_the_layered_hexagonal_structure": {"cell_A": [[9.608, 0.0, 0.0], [0.0, 11.095, 0.0], [0.0, 0.0, 8.835]], "fractional_positions": {"Al": "0.0030 0.9996 0.9715; 0.1664 0.2449 0.9715; 0.0006 0.1628 0.2210; 0.1654 0.4105 0.2105; 0.9952 0.9994 0.4735; 0.1606 0.2459 0.4732; 0.9995 0.1647 0.7239; 0.1614 0.4093 0.7339; 0.0028 0.5026 0.9617; 0.1645 0.7569 0.9516; 0.0040 0.6718 0.2211; 0.1657 0.9242 0.2316; 0.9983 0.5020 0.4847; 0.1619 0.7552 0.4921; 0.9999 0.6672 0.7241; 0.1649 0.9235 0.7135; 0.3304 0.0016 0.9709; 0.4981 0.2462 0.9618; 0.3323 0.1684 0.2294; 0.4978 0.4041 0.2130; 0.5058 0.2439 0.4827; 0.3312 0.1652 0.7151; 0.3332 0.4959 0.9603; 0.4983 0.7547 0.9477; 0.4981 0.9292 0.2228; 0.5025 0.7570 0.4975; 0.5008 0.9249 0.7225; 0.8342 0.2481 0.9606; 0.6647 0.1618 0.2123; 0.6709 0.9990 0.4740; 0.8317 0.2454 0.4851; 0.6675 0.1620 0.7324; 0.8368 0.4155 0.7244; 0.6652 0.4994 0.9517; 0.8386 0.7508 0.9609; 0.8361 0.9213 0.2128; 0.6695 0.4994 0.4955; 0.8373 0.7539 0.4854; 0.6713 0.6703 0.7238; 0.8346 0.9192 0.7323", "Mg": "0.3339 0.0027 0.4733; 0.5041 0.4092 0.7316; 0.3315 0.6689 0.7255; 0.6663 0.9982 0.9717", "Hf": "0.3276 0.6689 0.2162; 0.3329 0.4915 0.4872; 0.8362 0.4134 0.2227; 0.6668 0.6721 0.2230", "N": "0.0000 0.0020 0.2215; 0.1621 0.2480 0.2197; 0.9965 0.1648 0.4746; 0.1496 0.4090 0.4712; 0.9981 0.0022 0.7234; 0.1633 0.2469 0.7248; 0.9985 0.1664 0.9704; 0.1646 0.4139 0.9722; 0.0135 0.5087 0.2206; 0.1565 0.7614 0.2214; 0.9999 0.6653 0.4771; 0.1560 0.9159 0.4734; 0.0005 0.4997 0.7257; 0.1566 0.7577 0.7223; 0.0025 0.6662 0.9679; 0.1661 0.9188 0.9718; 0.3303 0.0047 0.2183; 0.5010 0.2431 0.2211; 0.3315 0.1812 0.4720; 0.5160 0.4092 0.4679; 0.3309 0.0013 0.7262; 0.5009 0.2362 0.7232; 0.3316 0.1681 0.9726; 0.5005 0.4157 0.9751; 0.3326 0.4856 0.2199; 0.4968 0.7665 0.2223; 0.3332 0.6749 0.4711; 0.5094 0.9159 0.4750; 0.3233 0.4920 0.7222; 0.5102 0.7553 0.7227; 0.3317 0.6648 0.9718; 0.4893 0.9140 0.9700; 0.6694 0.9988 0.2264; 0.8337 0.2379 0.2225; 0.6703 0.1644 0.4732; 0.8346 0.4158 0.4760; 0.6711 0.9993 0.7187; 0.8339 0.2510 0.7233; 0.6684 0.1757 0.9712; 0.8357 0.4179 0.9709; 0.6540 0.4942 0.2216; 0.8458 0.7563 0.2232; 0.6686 0.6662 0.4760; 0.8345 0.9152 0.4729; 0.6780 0.5054 0.7254; 0.8356 0.7511 0.7229; 0.6674 0.6676 0.9701; 0.8442 0.9116 0.9719"}}, "run_times": ["one route's r²SCAN+rVV10 relaxations and elastic bands in our DFT code, with starts and steps from PET-MAD (96 atoms): 515 s on 8 vCPUs (AMD EPYC 9755).", "a search for paths with PET-MAD, and its r²SCAN+rVV10 saddles in our DFT code, 2 runs (96 atoms): 1,992 to 4,868 s each on 16 vCPUs (Intel Xeon 6975P-C).", "r²SCAN+rVV10 single points in our DFT code, with a search for lower electronic states and Bader charges (96 atoms): 425 s on 8 vCPUs (AMD EPYC 9755).", "the phases, bands and saddle relaxed again in r²SCAN, in our DFT code, with steps from PET-MAD (96 atoms): 511 s on 8 vCPUs (AMD EPYC 9755).", "r²SCAN single points in our DFT code, with a search for lower electronic states (96 atoms): 180 s on 8 vCPUs (AMD EPYC 9755).", "the phases, bands and saddle relaxed again in PBEsol, in our DFT code, with steps from PET-MAD (96 atoms): 314 s on 8 vCPUs (AMD EPYC 9755).", "PBEsol single points in our DFT code, with a search for lower electronic states (96 atoms): 55 s on 8 vCPUs (AMD EPYC 9755).", "the phases, bands and saddle relaxed again in LDA, in our DFT code, with steps from PET-MAD (96 atoms): 400 s on 8 vCPUs (AMD EPYC 9755).", "LDA single points in our DFT code, with a search for lower electronic states (96 atoms): 38 s on 8 vCPUs (AMD EPYC 9755).", "HSE06 single points in our DFT code, with a search for lower electronic states (96 atoms): 26 s on one H100.", "r²SCAN+rVV10 single points in our DFT code, with a search for lower electronic states and Berry phases (96 atoms): 409 s on 8 vCPUs (AMD EPYC 9755).", "r²SCAN single points in our DFT code, with a search for lower electronic states and Berry phases (96 atoms): 394 s on 8 vCPUs (AMD EPYC 9755).", "PBEsol single points in our DFT code, with a search for lower electronic states and Berry phases (96 atoms): 113 s on 8 vCPUs (AMD EPYC 9755).", "LDA single points in our DFT code, with a search for lower electronic states and Berry phases (96 atoms): 85 s on 8 vCPUs (AMD EPYC 9755)."]}